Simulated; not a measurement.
{"formula": "Ca2CoHfO6", "space_group": "P2_1/c", "property": "band gap and magnetic moments under pressure", "method": {"name": "r²SCAN+U (U = 2.3 eV on Co), from cells of slightly less and more volume with the shape and atoms relaxed, at 0 K", "program": "dft", "known_error": "In our tests of r²SCAN on nine mostly stiff crystals without moments, the gap's dE/d ln V was on average 1.0 eV from the measured one and its dE/dP 7 meV per GPa, though a soft crystal's error per GPa can be many times that, and those tests say nothing of a magnet's slopes."}, "notes": ["The slopes leave out spin–orbit coupling, which can change them.", "The remaining notes are on the crystal's structure and ground state.", "In our tests on oxides, the gap in r²SCAN with a U missed measured ones by 0.5 eV on average, and was about as often too wide as too narrow.", "r²SCAN+U can choose the wrong magnetic order, or give one to a crystal that really has none."], "caution": "Some of these results are doubtful; see the notes after them.", "structure": {"cell": {"a": 5.396, "b": 5.47, "c": 9.329, "beta": 124.77}, "sites": [["Ca", "4e", 0.2388, 0.0429, 0.7484], ["Co", "2a", 0, 0, 0], ["Hf", "2d", 0.5, 0, 0.5], ["O", "4e", 0.1539, 0.2195, 0.4585], ["O", "4e", 0.2375, 0.6994, 0.4587], ["O", "4e", 0.3182, 0.0202, 0.2385]], "relaxed_in": "r²SCAN+U (U = 2.3 eV on Co)", "starting_structure": "a guess, made by putting other elements into a known structure and scaling its cell"}, "values": {"gap_slope_with_pressure_meV_per_GPa": null, "gap_slope_with_log_volume_eV": null, "least_direct_gap_slope_with_log_volume_eV": null, "log_moment_slope_with_log_volume": 1.83, "hydrostatic_bulk_modulus_GPa": 182}, "ground_state": {"method": "r²SCAN+U", "program": "dft", "energy_above_hull_meV_per_atom": 68, "band_gap_eV": 1.69, "band_gap_with_spin_orbit_eV": 1.67, "magnetic_order": "antiferromagnetic"}, "notes_on_the_results": {"notes": ["With 2% less and more volume (steps of 0.02 in ln V), and the shape and atoms relaxed, in the same magnetic order, the pressure changes by +3.81 and −3.48 GPa, which is a bulk modulus of 182 GPa. Each 1% of volume changes a by 0.33%, b by 0.34% and c by 0.33%, and the angles too.", "The r²SCAN+U gap changes by −4 meV when squeezed and by −33 meV when stretched. Those make no single slope. The squeezed side alone gives a dE/d ln V of 0.20 eV and the stretched side −1.66, and neither counts as a result.", "The least direct gap changes by −17 meV when squeezed and by −25 meV when stretched. Those make no single slope. The squeezed side alone gives a dE/d ln V of 0.87 eV and the stretched side −1.23, and neither counts as a result.", "The integral of the spin density's size, which is 0.14 μB per atom, changes by −3.33% when squeezed and by +3.97% when stretched, so d ln m/d ln V is 1.83."]}, "run_times": {"this_property": ["r²SCAN+U relaxation in a fixed cell, 9 runs (40 atoms, 96 k-points, spin-polarised): from 2.1 min (3 steps) to 4.2 min (4 steps) on 16 vCPUs, summing to 29 min.", "r²SCAN+U single point with band energies, 3 runs (40 atoms, 96 k-points, spin-polarised): from 94 s (bands at 37 k-points) to 3.5 min (bands at 71 k-points) on 16 vCPUs (AMD EPYC), summing to 6.8 min.", "Together these used 9.5 vCPU-hours."]}}